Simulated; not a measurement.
{"formula": "K4W2OCl10", "space_group": "I4/mmm", "property": "Bader charges", "method": {"name": "r²SCAN+U+rVV10 (U = 3 eV on W), with Bader's analysis of the density", "program": "our DFT code", "known_error": "In our tests on over 100 crystals, our DFT code's and VASP's mean charges of an element differed by 0.01 e in the median, and by about 0.3 e at most, in perchlorates, where our DFT code's match a calculation with all the electrons."}, "notes": ["A Bader charge is not an oxidation state: in a salt it's usually smaller, and in an alloy it also counts how the atoms share the space.", "Our own script averages the atoms' charges, and gives any maximum of the density on a bond between two like atoms of a non-metal or metalloid to those atoms.", "The values leave out spin–orbit coupling.", "The remaining notes are on the crystal's structure and ground state.", "The magnetic orders were compared without spin–orbit coupling, which is strong on W, and can change which is lowest.", "r²SCAN+U+rVV10 can choose the wrong magnetic order, or give one to a crystal that really has none."], "caution": "The crystal's structure or ground state is in some doubt; see the notes after the results.", "structure": {"cell": {"a": 7.071, "c": 17.477}, "sites": [["K", "4c", 0, 0.5, 0], ["K", "4d", 0, 0.5, 0.25], ["W", "4e", 0, 0, 0.1072], ["O", "2a", 0, 0, 0], ["Cl", "4e", 0, 0, 0.2453], ["Cl", "16m", 0.2429, 0.2429, 0.1127]], "relaxed_in": "r²SCAN+U+rVV10 (U = 3 eV on W)", "starting_structure": "a measured one from the Crystallography Open Database"}, "values": {"mean_charges_e": {"K": 0.88, "W": 2.19, "O": -1.07, "Cl": -0.68}, "mean_basin_volumes_Å3": {"K": 21.0, "W": 12.6, "O": 13.6, "Cl": 30.3}}, "ground_state": {"method": "r²SCAN+U+rVV10", "program": "our DFT code", "energy_above_hull_meV_per_atom": 0, "magnetic_order": "antiferromagnetic"}, "notes_on_the_results": {"notes": ["The basins leave out 2% of the cell, where the density is under 0.001 electrons per bohr³.", "The remaining notes are on the crystal's structure and ground state.", "The ground state's band edges weren't searched for again with spin–orbit coupling, so its gap with that may be too wide.", "The gap in r²SCAN+U+rVV10 may be too narrow, but a U on Mo or W can also open a gap in a crystal that is really a metal."]}, "run_times": {"this_property": ["Our DFT code, r²SCAN+U+rVV10 single point with Bader charges (34 atoms, 64 k-points, spin-polarised): 57 s on 16 vCPUs (AMD EPYC)."]}}